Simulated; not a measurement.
{"formula": "SrAg2Ga6", "space_group": "Immm", "property": "electric field gradients and quadrupole couplings", "method": {"name": "r²SCAN", "program": "dft", "known_error": "In our tests on 74 crystals, 83 quadrupole couplings of various elements lay typically 10% from the measured ones, and within 25% four times in five, though small ones can be far off."}, "notes": ["The gradients are for atoms at rest. Vzz is the tensor's principal value of largest size. A coupling is the size of eQVzz/h, for the isotope's tabulated quadrupole moment Q (Stone, IAEA, INDC(NDS)-0833, 2021). A site's number counts its element's sites in the structure's order."], "caution": "Some of these results are doubtful; see the notes after them.", "values": {"sites": {"Sr": {"Vzz_1e21_V_per_m2": -3.06, "asymmetry": 0.56, "isotope": "87Sr", "quadrupole_coupling_size_MHz": 22.6, "highest_NQR_line_MHz": 3.67}, "Ag": {"Vzz_1e21_V_per_m2": -4.37, "asymmetry": 0.74}, "Ga1": {"Vzz_1e21_V_per_m2": 6.62, "asymmetry": 0.36, "Vzz_axis": "along a", "isotope": "69Ga", "quadrupole_coupling_size_MHz": 27.4, "highest_NQR_line_MHz": 14.0}, "Ga2": {"Vzz_1e21_V_per_m2": -4.48, "asymmetry": 0.53, "Vzz_axis": "at 20° to its shortest bond (to Ga)", "isotope": "69Ga", "quadrupole_coupling_size_MHz": 18.5, "highest_NQR_line_MHz": 9.68}}}, "structure": {"cell": {"a": 4.3, "b": 7.348, "c": 11.755}, "sites": [["Sr", "2a", 0, 0, 0], ["Ag", "4j", 0.5, 0, 0.3842], ["Ga", "4h", 0, 0.1698, 0.5], ["Ga", "8l", 0, 0.3083, 0.3034]], "relaxed_in": "r²SCAN", "starting_structure": "a calculated one from the Alexandria database"}, "ground_state": {"method": "r²SCAN", "program": "dft", "energy_above_hull_meV_per_atom": 100, "magnetic_order": "none"}, "notes_on_the_results": {"notes": ["By Löwdin's projections, Ga1's p orbital along the axis of Vzz holds 0.77 electrons, and the two across it 0.78 each on average; Ga2's p orbital along the axis of Vzz holds 0.80 electrons, and the two across it 0.70 each on average. These counts move charge from anions to cations, so they compare only between sites with like neighbours, and to about 0.03 electron. In our tests an imbalance of under 0.2 electron followed the gradient poorly.", "At Sr and Ag, a coarser mesh of k-points may change the gradient by up to a quarter, or by 0.04 × 10²¹ V/m² where it is small."]}, "run_times": {"this_property": ["r²SCAN single point with electric field gradients, 2 runs (9 atoms): 17 s (1,080 k-points) and 42 s (2,400 k-points) on 16 vCPUs (Intel Xeon).", "r²SCAN single point (9 atoms, 540 k-points): 42 s on 4 vCPUs (Intel Xeon).", "Together these used 19 vCPU-minutes."]}}